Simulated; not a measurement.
{"material": "amorphous SiO₂/largely crystalline HfO₂ with an oxide layer of 75% Te and 25% Dy", "family": "dipole layers between amorphous silica and largely crystalline hafnia", "design": {"dopant": "Te", "codopant": "Dy", "share": 25}, "added_cations_1e14_per_cm2": {"Dy": 1.81, "Te": 5.44}, "method": "Learned potentials made this structure. NEP89 quenched the two films, and PET-MAD relaxed them, and then, with every mass set to 25 u, melted the middle of the stack at 5000 K, held it at 3200 K for 4.5 ps, cooled it to 1400 K in 9 ps and then to 100 K, and relaxed it. r²SCAN in our DFT code at 500 eV (PAW, Γ point, dipole correction) then relaxed it for up to 12 steps, towards 0.12 eV/Å. Atoms tagged 0 stayed where the potentials put them, and those tagged 2 moved as one body. The undoped stacks' and crystalline oxides' values were calculated beforehand in our DFT code, with the same PAW files. A threshold shift is the vacuum step of a blank, which is the same stack with a layer of HfO₂, less this stack's. The learned potential is poor for open 4f shells, so it melted Y in place of Dy, and only the DFT relaxation tells the two apart. There Dy is trivalent, with its 4f electrons held in the core, so their levels are left out of the gap.", "check_against_measurements": "This method missed its check: for six elements, differences between mean shifts were 0.32 V off, where 0.25 was allowed and predicting no change gives 0.44. That supports a large change's direction, and not its size. The other quantities are unchecked. Measured with Dy alone, in other stacks: about −0.25 V from a 1 nm cap, of which an unknown share reached the interface (Van Elshocht et al., Journal of Vacuum Science and Technology B 27, 209, 2009). No measured shift was compared for Te.", "limits": "There is no silicon channel, gate metal or fixed charge, and the layer was put at the interface by hand. The potentials have no explicit long-range electrostatics. PET-MAD's energies favour large dipoles more than r²SCAN's do, so it probably exaggerates differences between layers. The slab's free faces can set its gap. The melt's height is fixed by an assumed volume for each oxide, which the added thickness mostly repeats.", "note": "This is one small glass. Its step scatters from glass to glass by 0.6 to 1.2 V, depending on the layer, so only the mean of many is a prediction. A state's shares are as our DFT code divides it among the atoms, and another division would give other shares.", "caution": "Some of these results are doubtful; see the notes after them.", "zero_of_the_shifts": "The blank only adds HfO₂ to HfO₂, which should shift nothing, yet its vacuum step lies 0.26 ± 0.05 V from that of the stack with no layer, for an unknown cause. So the zero of these shifts is unsure by about that much, and those from the blank were mostly more negative than the measured ones.", "threshold_shift_of_all_cells_V": {"mean": -0.775, "standard_error": 0.076, "cells": 127, "mean_from_the_stack_with_no_layer": -0.503}, "r2SCAN": {"vacuum_step_hafnia_less_silica_eV": -0.394, "slab_gap_eV": 3.085, "highest_filled_state_shares": {"O": 0.76, "Si": 0.0, "Hf": 0.04, "Te": 0.19, "Dy": 0.01}, "lowest_empty_state_shares": {"O": 0.45, "Si": 0.01, "Hf": 0.04, "Te": 0.5, "Dy": 0.01}, "threshold_shift_V": -1.02, "largest_force_left_eV_per_angstrom": 0.805, "dopants": {"Dy": {"effective_coordination_number": 4.65, "oxygen_bond_angstrom": 2.189, "share_of_its_oxygens_on_Si": 0.0, "share_of_its_oxygens_on_Hf": 0.9}, "Te": {"effective_coordination_number": 3.27, "oxygen_bond_angstrom": 1.932, "share_of_its_oxygens_on_Si": 0.11, "share_of_its_oxygens_on_Hf": 0.68}}, "Si_O_Si_bridges": 46, "oxygens_on_one_Si": 4, "O_O_bonds": 0}, "structure_from_the_learned_potentials": {"cell_angstrom": [10.5, 10.5, 30.0], "elements": "O O O O O Si Si O Si Si Si O Si Si O O O Si O Si Si O O Si Si Si O O O O O Si O O O O O O O O Si O O O Si O O O O O O O O Si O O O Si Si O Si Si Si O Si O Si O O O O O Hf O O O Hf O Hf O O O O O O O Hf O O O Hf Hf O O O O Hf O O O O O O Hf Hf O Hf O Hf O O Hf O O Hf Hf O O Hf O Hf O Hf O Hf O Hf O O Hf O Hf O O Hf O O O O O O O Hf Hf O O O O O Te O Te Te O O Dy Te O O O O O Te O Dy O Te", "tags": "10101100000011110010110100110001001100111010000101011100101101001011011021122222121211221221222121211111111222211122211221121112221212122121121111111111111111111111111", "positions_angstrom": [[9.654, 7.168, 10.478], [6.463, 9.793, 5.401], [8.417, 5.748, 12.393], [7.145, 3.904, 5.782], [5.784, 5.226, 12.622], [9.27, 0.736, 9.123], [5.062, 9.721, 6.239], [4.737, 3.018, 6.325], [2.286, 0.317, 6.319], [1.471, 7.931, 7.588], [6.609, 5.971, 8.674], [3.157, 4.156, 8.055], [2.14, 5.87, 11.869], [9.646, 5.788, 11.338], [1.209, 8.172, 9.191], [3.214, 4.922, 12.636], [5.326, 6.929, 8.3], [5.747, 4.28, 6.517], [2.455, 7.33, 12.557], [3.699, 2.698, 7.515], [0.033, 8.527, 10.252], [4.841, 3.165, 11.27], [3.79, 0.089, 5.683], [4.635, 4.078, 12.601], [8.681, 3.822, 6.35], [6.807, 9.943, 8.669], [9.691, 9.828, 9.794], [2.531, 9.931, 13.034], [4.597, 8.189, 6.13], [6.177, 4.528, 8.068], [0.676, 4.201, 8.694], [3.938, 2.212, 10.281], [8.748, 3.639, 7.97], [8.982, 10.395, 5.462], [0.56, 5.552, 12.123], [6.774, 5.856, 10.263], [1.889, 9.407, 7.031], [8.011, 6.479, 7.954], [9.799, 2.084, 9.859], [7.633, 0.783, 9.099], [2.157, 4.291, 9.32], [4.516, 2.015, 8.734], [4.645, 3.294, 13.988], [9.978, 0.842, 7.678], [9.97, 1.032, 6.062], [5.452, 10.163, 7.778], [8.366, 7.775, 5.639], [2.487, 2.968, 10.216], [2.732, 6.909, 7.336], [0.569, 8.907, 11.713], [0.962, 0.732, 5.455], [0.767, 8.521, 14.384], [3.717, 0.81, 11.032], [1.506, 8.671, 12.992], [9.45, 2.54, 5.703], [2.49, 1.681, 7.192], [4.754, 0.635, 13.538], [7.912, 9.303, 5.98], [6.298, 9.021, 11.552], [6.531, 9.028, 9.953], [9.066, 6.73, 6.694], [6.917, 6.082, 11.857], [4.341, 6.862, 6.99], [4.889, 5.607, 6.085], [3.91, 10.404, 12.368], [9.337, 5.275, 6.012], [9.764, 3.578, 9.215], [6.981, 10.357, 15.159], [0.046, 7.358, 7.024], [2.372, 5.613, 10.264], [9.302, 4.543, 10.394], [7.828, 9.237, 7.614], [9.611, 9.31, 23.059], [1.529, 9.356, 20.483], [4.035, 5.211, 16.208], [0.223, 0.56, 22.779], [6.942, 7.56, 24.15], [5.791, 2.31, 24.589], [4.351, 2.308, 23.069], [2.983, 9.301, 24.531], [9.31, 2.384, 20.907], [0.538, 5.81, 24.595], [9.405, 0.572, 19.062], [5.791, 5.813, 24.589], [6.758, 7.634, 12.184], [1.337, 7.53, 18.678], [6.943, 4.06, 24.155], [2.981, 5.805, 24.543], [7.109, 10.244, 12.22], [0.224, 4.058, 22.782], [9.608, 2.31, 23.062], [0.025, 9.289, 19.094], [2.946, 0.558, 22.584], [5.471, 4.058, 22.773], [2.982, 2.3, 24.548], [4.066, 0.645, 18.973], [9.609, 5.81, 23.058], [6.648, 0.733, 18.808], [0.539, 2.307, 24.599], [3.986, 3.955, 18.912], [6.517, 3.985, 19.017], [0.249, 5.821, 16.99], [9.352, 9.286, 20.928], [5.371, 2.246, 19.265], [0.142, 5.792, 19.189], [9.337, 5.788, 20.912], [0.037, 2.388, 19.213], [5.472, 7.556, 22.764], [4.354, 5.806, 23.068], [2.948, 7.546, 22.583], [8.23, 2.314, 24.527], [8.057, 7.609, 20.501], [9.311, 7.546, 18.946], [4.175, 5.642, 20.822], [1.691, 7.555, 24.168], [1.689, 4.055, 24.175], [8.199, 4.06, 22.57], [4.026, 9.327, 20.931], [2.691, 7.637, 20.402], [8.198, 0.564, 22.57], [6.94, 0.561, 24.152], [6.779, 6.024, 20.358], [2.765, 0.536, 20.453], [8.23, 9.311, 24.52], [2.645, 4.002, 20.454], [4.072, 2.315, 20.936], [7.912, 0.546, 20.415], [2.946, 4.048, 22.591], [0.54, 9.308, 24.596], [4.356, 9.306, 23.061], [1.262, 4.066, 18.95], [1.691, 0.556, 24.17], [1.402, 0.584, 18.593], [0.227, 7.561, 22.774], [7.949, 4.054, 20.478], [5.791, 9.31, 24.582], [8.231, 5.814, 24.522], [0.169, 9.352, 17.054], [8.201, 7.558, 22.567], [6.855, 9.201, 20.421], [4.106, 7.502, 19.027], [5.469, 0.56, 22.767], [1.135, 7.775, 16.3], [3.948, 3.346, 15.859], [3.058, 1.805, 16.83], [1.606, 5.868, 20.651], [9.271, 4.078, 18.953], [1.915, 3.475, 15.242], [2.987, 8.136, 16.13], [0.496, 4.657, 15.418], [7.233, 5.363, 16.697], [7.482, 3.391, 16.678], [5.205, 5.646, 19.09], [7.623, 3.136, 14.881], [1.53, 2.212, 20.622], [5.337, 9.371, 18.87], [6.701, 0.942, 13.754], [0.123, 2.287, 17.059], [6.796, 2.288, 20.778], [6.616, 7.908, 17.71], [5.652, 2.752, 16.895], [5.925, 7.29, 15.011], [7.367, 7.241, 16.149], [1.551, 6.107, 14.867], [3.845, 6.734, 14.798], [4.713, 9.092, 11.87], [1.398, 0.926, 16.667]]}, "structure_after_r2SCAN": {"cell_angstrom": [10.5, 10.5, 30.0], "elements": "O O O O O Si Si O Si Si Si O Si Si O O O Si O Si Si O O Si Si Si O O O O O Si O O O O O O O O Si O O O Si O O O O O O O O Si O O O Si Si O Si Si Si O Si O Si O O O O O Hf O O O Hf O Hf O O O O O O O Hf O O O Hf Hf O O O O Hf O O O O O O Hf Hf O Hf O Hf O O Hf O O Hf Hf O O Hf O Hf O Hf O Hf O Hf O O Hf O Hf O O Hf O O O O O O O Hf Hf O O O O O Te O Te Te O O Dy Te O O O O O Te O Dy O Te", "tags": "10101100000011110010110100110001001100111010000101011100101101001011011021122222121211221221222121211111111222211122211221121112221212122121121111111111111111111111111", "positions_angstrom": [[9.712, 7.284, 10.59], [6.463, 9.793, 5.401], [8.466, 5.749, 12.386], [7.145, 3.904, 5.782], [5.787, 5.335, 12.638], [9.246, 0.769, 9.116], [5.062, 9.721, 6.239], [4.737, 3.018, 6.325], [2.286, 0.317, 6.319], [1.471, 7.931, 7.588], [6.609, 5.971, 8.674], [3.157, 4.156, 8.055], [2.211, 5.942, 11.757], [9.695, 5.846, 11.334], [1.204, 8.191, 9.17], [3.268, 4.977, 12.503], [5.326, 6.929, 8.3], [5.747, 4.28, 6.517], [2.559, 7.438, 12.262], [3.699, 2.698, 7.515], [0.077, 8.628, 10.249], [4.905, 3.266, 11.192], [3.79, 0.089, 5.683], [4.668, 4.129, 12.56], [8.681, 3.822, 6.35], [6.807, 9.943, 8.669], [9.652, 9.854, 9.764], [2.698, 9.968, 13.08], [4.597, 8.189, 6.13], [6.177, 4.528, 8.068], [0.676, 4.201, 8.694], [3.978, 2.256, 10.286], [8.748, 3.639, 7.97], [8.982, 10.395, 5.462], [0.636, 5.576, 12.055], [6.794, 5.872, 10.265], [1.889, 9.407, 7.031], [8.011, 6.479, 7.954], [9.764, 2.118, 9.867], [7.609, 0.811, 9.066], [2.159, 4.283, 9.309], [4.516, 2.015, 8.734], [4.654, 3.321, 13.917], [9.978, 0.842, 7.678], [9.97, 1.032, 6.062], [5.452, 10.163, 7.778], [8.366, 7.775, 5.639], [2.503, 2.975, 10.223], [2.732, 6.909, 7.336], [0.754, 9.179, 11.583], [0.962, 0.732, 5.455], [0.823, 8.393, 14.132], [3.831, 0.875, 11.082], [1.656, 8.734, 12.841], [9.45, 2.54, 5.703], [2.49, 1.681, 7.192], [4.997, 0.695, 13.519], [7.912, 9.303, 5.98], [6.431, 9.074, 11.564], [6.574, 9.024, 9.949], [9.066, 6.73, 6.694], [6.97, 6.117, 11.855], [4.341, 6.862, 6.99], [4.889, 5.607, 6.085], [4.069, 10.469, 12.417], [9.337, 5.275, 6.012], [9.758, 3.609, 9.216], [7.465, 11.328, 14.898], [0.046, 7.358, 7.024], [2.391, 5.645, 10.16], [9.322, 4.639, 10.35], [7.828, 9.237, 7.614], [9.735, 8.975, 22.496], [1.677, 9.021, 20.019], [4.202, 5.231, 16.016], [0.348, 0.226, 22.217], [7.066, 7.225, 23.587], [5.915, 1.975, 24.026], [4.475, 1.973, 22.507], [3.107, 8.967, 23.969], [9.44, 2.065, 20.348], [0.663, 5.476, 24.032], [9.559, 0.253, 18.562], [5.915, 5.479, 24.026], [6.864, 7.669, 12.189], [1.559, 7.238, 18.148], [7.067, 3.726, 23.592], [3.106, 5.47, 23.98], [7.299, 10.272, 12.176], [0.348, 3.724, 22.22], [9.732, 1.976, 22.499], [0.176, 9.01, 18.638], [3.07, 0.224, 22.021], [5.595, 3.723, 22.211], [3.106, 1.966, 23.985], [4.216, 0.318, 18.432], [9.734, 5.476, 22.495], [6.811, 0.385, 18.258], [0.663, 1.973, 24.036], [4.083, 3.523, 18.172], [6.674, 3.622, 18.498], [0.303, 5.61, 16.466], [9.465, 8.936, 20.367], [5.548, 1.898, 18.728], [0.277, 5.453, 18.677], [9.459, 5.463, 20.342], [0.17, 2.066, 18.65], [5.596, 7.222, 22.201], [4.478, 5.472, 22.506], [3.073, 7.211, 22.021], [8.354, 1.979, 23.964], [8.139, 7.293, 19.88], [9.544, 7.209, 18.42], [4.316, 5.201, 20.217], [1.815, 7.221, 23.606], [1.813, 3.72, 23.612], [8.323, 3.725, 22.007], [4.168, 8.998, 20.357], [2.829, 7.312, 19.869], [8.323, 0.23, 22.007], [7.064, 0.226, 23.59], [6.889, 5.652, 19.903], [2.896, 0.224, 19.894], [8.354, 8.976, 23.957], [2.802, 3.649, 19.85], [4.204, 2.016, 20.36], [8.049, 0.227, 19.894], [3.07, 3.713, 22.028], [0.664, 8.973, 24.034], [4.48, 8.972, 22.498], [1.421, 3.752, 18.356], [1.815, 0.221, 23.608], [1.568, 0.221, 18.091], [0.351, 7.226, 22.212], [8.092, 3.72, 19.937], [5.915, 8.975, 24.02], [8.355, 5.479, 23.959], [0.247, 9.066, 16.614], [8.325, 7.223, 22.005], [6.969, 8.928, 20.009], [4.319, 7.138, 18.541], [5.593, 0.225, 22.205], [1.384, 7.57, 15.981], [3.978, 3.306, 15.88], [3.14, 1.497, 16.318], [1.756, 5.532, 20.1], [9.424, 3.756, 18.402], [2.027, 3.428, 15.086], [3.196, 8.142, 15.753], [0.683, 4.636, 14.852], [7.527, 5.033, 16.384], [7.644, 3.02, 16.056], [5.391, 5.353, 18.561], [7.584, 3.413, 14.236], [1.663, 1.9, 20.058], [5.477, 9.052, 18.444], [6.839, 1.4, 13.286], [0.221, 1.857, 16.542], [6.919, 1.936, 20.269], [7.036, 7.416, 17.795], [5.829, 2.5, 16.377], [6.258, 7.326, 15.156], [7.764, 6.9, 16.13], [1.87, 6.042, 14.521], [4.237, 6.715, 14.6], [4.852, 9.152, 11.902], [1.529, 0.562, 16.146]]}, "notes_on_the_results": {"known_limit": "Where our DFT code holds a lanthanide's 4f shell in the core, it uses pslibrary's PAW files with an added f projector. That projector was set by agreement with VASP, so a repeat in VASP isn't wholly independent. "}, "run_times": ["melt and quench of 2 cells with the learned potential PET-MAD, 64 runs (167 atoms): 2,079 to 9,464 s each on 4 vCPUs (AMD EPYC, Intel Xeon).", "r²SCAN relaxation in our DFT code, 127 runs (167 atoms): 166 to 764 s each on 16 vCPUs (AMD EPYC, Intel Xeon).", "HSE06 single point in our DFT code, 4 runs (167 atoms): 463 to 773 s each on 16 vCPUs (AMD EPYC)."]}